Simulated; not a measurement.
{"formula": "Nb2Fe3Ru", "space_group": "R-3m", "property": "relaxed structure and formation energy", "method": {"name": "r²SCAN", "program": "dft", "known_error": "On magnetic metals in our tests, it missed measured formation enthalpies by 0.08 eV per atom and volumes by 2% on average. Its competing phases and elements may have used any of our builds. Put on one zero, their energies agreed within 0.13 meV per atom in nine of ten, but about one magnetic run in fifty ended in another state."}, "notes": ["A learned potential took the relaxation's first steps, and DFT finished it. No distortion of lower symmetry was looked for, except any that an order of spins or orbitals brings, so the crystal may be unstable against one.", "The hull is built from a list of measured and predicted phases of these elements, in the same method. Most of those were relaxed by a learned potential and then loosely by DFT, which in a few left the potential's cell as it was.", "In our tests the cohesive energies of 22 transition metals missed by 0.4 eV per atom on average, and a compound carries its elements' errors in proportion.", "The states at the Fermi level are averaged over about 0.1 eV.", "The formation energy is relative to bcc Nb, ferromagnetic bcc Fe and hcp Ru.", "Our list of phases has no other structure of this formula, so none was compared.", "r²SCAN puts the magnetic metals Cr, Fe and Co too low in energy beside many of their compounds, so one that has been made can seem unstable, most of all where that element is among its competing phases. In our tests, the formation energies of CoSb, Co₂P, Zr₂Co, HfCo₂, FeGe, FeSi and Cr₃Si lay about 0.1 to 0.2 eV per atom above measured ones, but those of Pt's alloys with Cr or Fe (CrPt₃, FePt, FePt₃ and Fe₃Pt) lay about as far below.", "r²SCAN can give a metal moments that are too large, or that the real one lacks, and can choose the wrong order."], "structure": {"cell": {"a": 4.871, "c": 12.431}, "sites": [["Nb", "6c", 0, 0, 0.3732], ["Fe", "9d", 0.5, 0, 0.5], ["Ru", "3a", 0, 0, 0]], "relaxed_in": "r²SCAN", "before_relaxation": {"source": "a calculated one from the Alexandria database", "space_group": "R-3m", "cell": {"a": 4.83, "c": 12.375}, "sites": [["Nb", "6c", 0, 0, 0.3791], ["Fe", "9d", 0.5, 0, 0.5], ["Ru", "3a", 0, 0, 0]]}}, "values": {"formation_energy_eV_per_atom": -0.087, "energy_above_hull_meV_per_atom": 51, "cohesive_energy_eV_per_atom": 5.61, "band_gap_eV": 0.0, "states_at_fermi_level_per_eV_per_atom": 0.76, "unenhanced_sommerfeld_coefficient_mJ_per_K2_per_mol_of_atoms": 1.79, "density_g_per_cm3": 8.86, "volume_Å3_per_atom": 14.19, "magnetic_order": "antiferromagnetic", "kind_of_order_is_decided_in_this_method": true, "net_moment_μB_per_formula_unit": 0.0, "dimensions_of_bonding": 3, "is_polar": false, "nearest_neighbours_Å": {"Fe–Fe": 2.44, "Fe–Ru": 2.5, "Nb–Ru": 2.86}, "neighbours": {"Nb": "3 Ru at 2.86 Å, 9 Fe (6 at 2.90 and 3 at 2.93 Å) and 4 Nb (3 at 2.98 and 1 at 3.15 Å)", "Fe": "4 Fe at 2.44 Å, 2 Ru at 2.50 Å and 6 Nb (4 at 2.90 and 2 at 2.93 Å) [icosahedron]", "Ru": "6 Fe at 2.50 Å and 6 Nb at 2.86 Å [icosahedron]"}, "lowest_mixture_of_other_formulas": [{"formula": "Nb2Ru", "space_group": "P-3m1", "share_of_atoms": 0.5, "formation_energy_eV_per_atom": -0.275, "structure_is_from": "OQMD"}, {"formula": "Fe", "share_of_atoms": 0.5}], "energy_above_that_mixture_meV_per_atom": 51}, "run_times": {"relaxation_and_ground_state": ["The learned potential PET-OMat, first guess at the structure, which DFT may not use (6 atoms): 6 s on 4 vCPUs (AMD EPYC).", "r²SCAN single point, 10 runs: from 5 s (6 atoms, 5×5×5 k-mesh, spin-polarised) to 17 s (12 atoms, 196 k-points, spin-polarised, light settings) on 4 vCPUs (AMD EPYC), summing to 94 s.", "r²SCAN single point, 6 runs (12 atoms, spin-polarised): from 9 s (196 k-points, light settings) to 20 s (256 k-points, light settings) on 16 vCPUs, summing to 88 s.", "r²SCAN relaxation, 3 runs (spin-polarised, 6 steps): from 10 s (6 atoms, 448 k-points) to 43 s (12 atoms, 256 k-points) on 16 vCPUs (AMD EPYC), summing to 68 s.", "r²SCAN single point with band energies (12 atoms, 500 k-points, bands at 150 k-points, spin-polarised): 25 s on 16 vCPUs (AMD EPYC).", "Together these used 55 vCPU-minutes."]}}